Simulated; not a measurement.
{"formula": "MgMnF6", "space_group": "P-31c", "property": "magnetocrystalline anisotropy and orbital moments", "method": {"name": "r²SCAN with spin–orbit coupling, in the projected form, by second variation, without the spins' canting", "program": "dft", "known_error": "On insulators with first-row d³ or high-spin d⁵ ions in our tests, it missed the measured anisotropy by up to 0.35 meV per magnetic atom. On eight of those in the DFT code, second variation missed by up to 0.13 meV, which was half of that crystal's measured value, and gave the wrong sign for one with a tiny anisotropy. r²SCAN has no unique form for spins that can tilt. On 60 random magnets with small cells, in the DFT code but with older PAW data and coarser k-meshes, the spin–orbit part in its multicollinear form, which we trust less, differed from the projected form's by a median of 21%, and had the other sign for 6."}, "notes": ["These values belong to the calculated collinear order, which may well not be the real one, and another order would have others.", "In the calculated order, spins are opposed in all of the Mn–Mn pairs at 4.48 Å and in none at 4.82 Å. The real crystal's pattern can be another.", "The anisotropy is for 0 K, and includes the dipolar energy. We haven't tested the orbital moments against measurements.", "The remaining notes are on the crystal's structure and ground state.", "In our tests on five chlorides and bromides, the gap in r²SCAN with a U was up to 1.5 eV too narrow. We have tested no fluoride, whose gap may be several eV too narrow.", "r²SCAN+U can choose the wrong magnetic order, or give one to a crystal that really has none."], "caution": "Some of these results are doubtful; see the notes after them.", "structure": {"cell": {"a": 4.82, "c": 8.969}, "sites": [["Mg", "2c", "1/3", "2/3", 0.25], ["Mn", "2b", 0, 0, 0], ["F", "12i", 0.0226, 0.3165, 0.1172]], "relaxed_in": "r²SCAN+U (U = 1.7 eV on Mn)", "starting_structure": "a calculated one from the Alexandria database"}, "values": {"anisotropy_constant_MJ_per_m3": -0.11, "anisotropy_energy_meV_per_magnetic_atom": -0.063, "easy_plane_at_right_angles_to": "c", "direction_is_clear_of_the_known_error": false, "orbital_moments_μB": {"spins along c": {"Mn": -0.017}, "spins along [1 −1 0]": {"Mn": -0.017}}}, "ground_state": {"method": "r²SCAN+U", "program": "dft", "energy_above_hull_meV_per_atom": 12, "magnetic_order": "antiferromagnetic", "kind_of_order_is_decided_in_this_method": false}, "notes_on_the_results": {"notes": ["Spin–orbit coupling is added to the collinear state by second variation. In r²SCAN the spin moments within atomic spheres are Mn ±2.43, F ±0.03 μB. This calculation leaves out the U, so its moments and gap differ from the ground state's. Without spin–orbit coupling, and on a rough k-mesh, the gap is about 3.5 eV.", "The spins come out lying in the plane at right angles to c. Along c they cost 0.063 meV per magnetic atom more, so K = −0.112 MJ/m³. In our tests on insulators semilocal functionals have missed by as much as this K, so which direction is easiest is in some doubt.", "In meV per magnetic atom, the energy along [1 −1 0] less that along c is made of −0.0253 from spin–orbit coupling in second variation and −0.0377 from the dipolar fields between the atoms (without a sample's shape). Half the change in each element's spin–orbit energy is Mg +0.0000, Mn −0.0241, F −0.0013. That splits what two elements cause together equally between them, and would add up to the first part if second order were exact.", "Orbital moments are means over a site's atoms, projected on orthogonalised (Löwdin) atomic orbitals, in second variation, and positive where parallel to the atom's spin.", "The dipolar part is summed over the spin density of the run without spin–orbit coupling. It leaves out each atom's field on itself, taking an atom to be all the points that lie nearest to it. With touching spheres as the atoms, it would be −0.0384 meV per magnetic atom, in place of −0.0377.", "In its projected form, r²SCAN sees the spin density only along the direction that is being tested, so a tilt of the spins away from that direction has no exchange field. Symmetry lets the spins cant when they lie along some of these directions. The projected form leaves out the energy of that canting, which can exceed the whole anisotropy, and reverse its sign. Second variation in the multicollinear form, which includes canting but can also give an ion a false anisotropy, above all one of spin ½, would make the whole energy along [1 −1 0] less that along c −0.062 meV per magnetic atom, in place of −0.063.", "The finest k-mesh has 600 points, with a smearing of 0.05 eV. The directions are compared by their free energies at that smearing. The PAW data and the cutoff, of 627 eV, are the defaults of the DFT code.", "The remaining notes are on the crystal's structure and ground state.", "The crystal lies 12 meV per atom above another structure of this formula, one from the Materials Project in space group R-3.", "The magnetic order is undecided, since the lowest states are too close to rank with confidence.", "The gap depends on the order: in r²SCAN+U and on the same k-points, another state, with a net moment of 3.0 μB per formula unit, has a gap that is 0.30 eV narrower."]}, "run_times": {"this_property": ["r²SCAN single point (16 atoms, 75 k-points, spin-polarised): 8 s on 4 vCPUs (Intel Xeon).", "NumPy and SciPy, dipolar sum over the spin density: 8 s on 4 vCPUs (Intel Xeon).", "r²SCAN single point with force-theorem magnetic anisotropy, continued from the converged state, 2 runs (16 atoms, 75 k-points, 600-point k-mesh for the non-self-consistent bands, spin-polarised): 84 s to 1.8 min each on 4 vCPUs (Intel Xeon).", "Together these used 14 vCPU-minutes."]}}